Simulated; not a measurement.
{"formula": "BaAgScTe3", "space_group": "P2_1/m", "property": "band gap", "method": {"name": "HSE06, without phonons or spin–orbit coupling, but for the values that name the coupling", "program": "dft", "known_error": "In our tests on 80 compounds of Cu or Ag, HSE06 missed the measured gap by 0.35 eV on average, and was usually too narrow."}, "notes": ["The change that spin–orbit coupling makes to the gap is from HSE06 made self-consistent with it.", "Coordinates of k are in the reciprocal axes of the conventional cell."], "values": {"band_gap_eV": 0.97, "gap_type": "indirect", "valence_top_at": "Γ", "conduction_bottom_at": "zone-boundary point k = (0, 0, 0.5)", "least_direct_gap_eV": 1.03, "least_direct_gap_at": "Γ", "band_gap_with_spin_orbit_eV": 0.77, "least_direct_gap_with_spin_orbit_eV": 0.83}, "structure": {"cell": {"a": 8.789, "b": 4.396, "c": 10.037, "beta": 106.37}, "sites": [["Ag", "2e", 0.0779, 0.25, 0.0875], ["Ba", "2e", 0.2126, 0.25, 0.7603], ["Sc", "2e", 0.6805, 0.25, 0.6571], ["Te", "2e", 0.104, 0.25, 0.3727], ["Te", "2e", 0.549, 0.25, 0.3536], ["Te", "2e", 0.735, 0.25, 0.9583]], "relaxed_in": "r²SCAN+rVV10", "starting_structure": "a calculated one from the Alexandria database"}, "ground_state": {"method": "r²SCAN+rVV10", "program": "dft", "energy_above_hull_meV_per_atom": 0, "band_gap_eV": 0.57, "band_gap_with_spin_orbit_eV": 0.4, "magnetic_order": "none"}, "run_times": {"this_property": ["HSE06 single point with band energies, 2 runs (12 atoms): 22 s (12 k-points, bands at 1 k-point) and 41 s (48 k-points, bands at 2 k-points) on 16 vCPUs (AMD EPYC).", "HSE06 single point (12 atoms, 48 k-points): 2.9 min on 16 vCPUs (AMD EPYC).", "HSE06+SOC single point with band energies (12 atoms, 12 k-points, bands at 1 k-point): 74 s on 32 vCPUs (AMD EPYC).", "Together these used 1.7 vCPU-hours."]}}